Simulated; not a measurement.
{"formula": "HfRh4Zn2Al", "space_group": "P4/mmm", "property": "phonon-limited electrical resistivity", "method": {"name": "Harmonic phonons and their coupling to the electrons by linear response in r²SCAN, without spin–orbit coupling, and then the Boltzmann equation, whose result our own script scales to the converged plasma energy", "program": "dft", "known_error": "In our tests it gave 0.35 to 1.6 times the measured resistivities of 37 compounds, and typically 0.85 times."}, "notes": ["The mesh of phonons stands for a supercell 12 Å wide. The electrons' smearing of 0.4 eV, with which the phonons were calculated, can hide a weak charge-density wave. For the sums over the Fermi surface, the phonons and their coupling were interpolated onto a much denser mesh.", "The resistivity that is given without an axis is the inverse of the conductivity's mean over directions, the mean free path is a mean too, and the plasma energy a root mean square.", "The mean free path isn't scaled to the converged plasma energy, and its convergence with the mesh for the Fermi surface wasn't checked. With an eighth of the points on the mesh for the Fermi surface, the resistivity comes out within 1%, and the wire's differs by under 1%. The full mesh's density of states is within 3% of the converged one. The phonons' own mesh wasn't refined. At q = (0.5, 0, 0), q = (0.5, 0, 0.5), q = (0.5, 0.5, 0) and q = (0.5, 0.5, 0.5) in the reciprocal axes of the cell that is given, where a distortion would double the primitive cell, the phonons are merely interpolated, so an instability there could be missed.", "In our tests on 20 superconductors, λ in r²SCAN was typically 1.5 times the value inferred from experiment."], "caution": "Some of these results are doubtful; see the notes after them.", "values": {"resistivity_300K_microohm_cm": 7.7, "resistivity_by_axis_300K_microohm_cm": {"a": 8.1, "c": 6.9}, "resistivity_rise_300K_percent_per_K": 0.37, "resistivity_77K_microohm_cm": 1.1, "resistivity_of_8nm_wire_along_best_of_three_axes_300K_microohm_cm": 18, "current_weighted_mean_free_path_300K_nm": 31, "drude_lifetime_300K_fs": 39, "electronic_thermal_conductivity_by_wiedemann_franz_300K_W_per_m_K": 95, "plasma_energy_eV": 4.0, "plasma_energy_by_axis_eV": {"a": 4.0, "c": 4.1}, "root_mean_square_fermi_speed_1e6_m_per_s": 0.61, "states_of_both_spins_at_fermi_level_per_eV_per_atom": 0.23, "electron_phonon_coupling_lambda": 0.11, "transport_electron_phonon_coupling": 0.12, "phonon_energy_below_which_half_of_the_transport_coupling_lies_meV": 18, "phonon_energy_below_which_half_of_the_resistivity_at_77K_lies_meV": 16}, "structure": {"cell": {"a": 4.291, "c": 6.147}, "sites": [["Hf", "1a", 0, 0, 0], ["Rh", "4i", 0, 0.5, 0.2623], ["Zn", "1b", 0, 0, 0.5], ["Zn", "1c", 0.5, 0.5, 0], ["Al", "1d", 0.5, 0.5, 0.5]], "relaxed_in": "r²SCAN", "starting_structure": "a calculated one from the Open Quantum Materials Database"}, "ground_state": {"method": "r²SCAN", "program": "dft", "energy_above_hull_meV_per_atom": 0, "magnetic_order": "none"}, "notes_on_the_results": {"notes": ["The density of states is averaged over much less than 0.1 eV, and a mean over that range differs from it.", "In μΩ cm, the resistivity is 1207 times the transport coupling, λ_tr, over the square of the plasma energy in eV, times 0.95 for how fully 300 K excites the phonons, and times 0.94 for the rest: the current favours the states that scatter least, and the bands change within kT of the Fermi level. The rise with temperature and the value at 77 K are by Ziman's formula, which at 77 K lay 10 to 80% above the full Boltzmann equation in our tests.", "The wire is a square one along c, the best of three directions at right angles, whose walls scatter every electron diffusely. Wires in other directions may differ: in our two tests on cubic metals, they gave up to 7% more in NiAl, and about twice as much in ReO₃."]}, "run_times": {"this_property": ["r²SCAN single point, 2 runs (8 atoms): 7 s (96 k-points) and 16 s (768 k-points) on 4 vCPUs (Intel Xeon).", "r²SCAN relaxation (8 atoms, 360 k-points, 4 steps): 17 s on 4 vCPUs (Intel Xeon).", "r²SCAN DFPT electron–phonon coupling with its ground state, Boltzmann resistivity and Eliashberg equations (8 atoms, 486 k-points, 18-point q-mesh, 9,216-point fine k- and q-mesh): 10 min on 60 vCPUs (Intel Xeon).", "Together these used 10 vCPU-hours."]}}